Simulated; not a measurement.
{"subject": "A step of wet etching: the Ge–O bond of GeF₃–OSiH₃, attacked in water by HCl, with 3 further water molecules", "context": "The cluster is a free molecule that stands for one site of SiGe's oxide, with no lattice to hold it. The etchant is met in hydrochloric acid and the SC-2 clean. Clusters and etchants are crossed systematically, so this needn't be a workable etch, and one step's rate isn't a film's etch rate.", "cluster_smiles": "[F][Ge:1]([F])([F])[O:2][SiH3]", "etchant_smiles": "[ClH:3]", "numbered_atoms": "1 is the centre, 2 leaves it, and 3 or an atom like it attacks. Protons on N, O, S and halogens are free to move, so the names are of the starting forms.", "total_charge": 0, "method": {"search": "A learned potential (OrbMol-v2), with a correction for the solvent that we fitted to DFT, searched at random for the complexes, intermediates and saddles, with protons passing directly or by way of the other molecules. It kept only paths on which the named etchant breaks the named bond, though a water may bind the centre too, and which leave the cluster's other bonds whole. So an attack by another of the molecules, on another bond or on a capping group may be faster. Most of that search ran on a quicker network that we taught to copy the potential, which then refined the lowest. All structures are closed shells, so no path by way of radicals, or of the solid's own electrons and holes, was searched.", "structures_and_vibrations": "B3LYP-D4 in PySCF, in a C-PCM continuum of water with SMD's radii (but at least 2 Å for metals), then converged the lowest candidates, followed each saddle downhill to both its ends by relaxations in short steps, and gave the vibrations, by differences of its forces. Its basis is def2-SVP on H to F, and def2-TZVP on heavier atoms without the main groups' f functions, with diffuse functions on N, chalcogens and halogens. Every structure, vibration and energy here is from DFT or beyond. ", "energies": "Final energies are single points by PySCF, in the def2-TZVPD basis with density fitting, in SMD's continuum of water at 25 °C, with SMD18's radii for Br and I and at least 2 Å for each metal. Elements past Kr have def2's scalar-relativistic core potentials, and there is no other relativity, no spin–orbit coupling and no counterpoise correction. The second continuum is C-PCM, with 1.2 times the van der Waals radii (1.32 Å for H, and at least 2.4 Å for metals) and no surface tensions. The values in a vacuum are on the same structures. There most ions with two or more negative charges don't bind their last electrons, which only the basis holds in. CCSD(T) is a composite estimate of its basis limit in a vacuum, with ωB97M-V's solvation energy added: Hartree–Fock in quadruple zeta, MP2's correlation extrapolated from triple and quadruple zeta (both by PySCF), and Psi4's DLPNO-CCSD(T) less its local MP2 in triple zeta, with its normal cut-offs, but for a tight one on pairs and looser ones on triples. The bases are jun-cc-pV(n+d)Z for H, B to F and Al to Cl, cc-pwCVnZ for the d block, and aug-cc-pwCVnZ less its highest diffuse shell for the heavier p block, with core potentials from Cu on. The d block's outer cores and the heavier p block's d shells are correlated, and other cores are frozen. On 14 small reactions of ours, the local approximation was 0.014 eV (0.6% of their mean size) from canonical CCSD(T) on average, and at most 0.04 eV (3%), and bound every complex a little too weakly.", "charges_and_bond_orders": "Charges, Wiberg's bond orders (both in intrinsic atomic orbitals) and frontier levels are ωB97M-V's in SMD. Atoms are numbered by their lines in that point's own structure, and angles are in degrees.", "free_energies": "A free energy adds to each method's energy the zero-point and thermal terms of a rigid rotor and harmonic oscillator, with Grimme's free-rotor entropy for soft modes, at 1 mol/L. Each state is the lowest arrangement that was found for it, with no symmetry number or entropy of conformers, so values are for one bond. Changes of conformer and of hydrogen bonds, the moves of protons away from an intermediate's centre or within the reactants' and products' complexes, and a metal's uptake of water are all taken to be fast.", "barriers_and_rates": "The barrier is the largest rise in free energy along the path, from the separate reactants, their complex, or any intermediate that is reached before that rise's top. B3LYP-D4, with estimated thermal terms, judges which minima off the path are so reached. But where such a minimum seemed deep enough to raise the barrier, and its way in lay within about 30 kJ/mol of that top, ωB97M-V at 25 °C settles it for all methods. Every method's barrier is along the path that is lowest by ωB97M-V, which needn't be its own lowest. Rates are Eyring's, with no tunnelling or recrossing. The continuum is that of pure water at 25 °C at every temperature, which is a rough stand-in for a hot or concentrated bath, and its own entropy is counted in the energy. Bringing molecules together costs a gas's entropy here, so a barrier from the separate reactants probably grows too fast with temperature, by roughly 15 kJ/mol in 100 K, and these rates give no reliable activation energy."}, "known_errors": "These calculations missed their check against measurements, in every method. On 31 measured rates of molecules in water, ωB97M-V's barriers are 13 kJ/mol (17%) off on average, which is over a hundredfold in rate. It orders 49 of 53 clearly different pairs of molecules' rates rightly, but its differences are about as far off as the measured ones are large. Against 19 etch rates of Si, Ge and their compounds, each taken as one site's barrier, it's 27 kJ/mol (30%) off, and orders only 16 of 21 clear pairs rightly, so it doesn't predict selectivities. Its 22 activation energies are 30 kJ/mol (51%) too low on average. No molecule tested an oxidation, fluoride's attack on Si, or any bond of Si or Ge but Si–O, and nothing tested HfO₂, ZrO₂, a low-k film or any III–V compound but AlN. In our own tests, three new searches in place of the one, with an earlier and less thorough way of following them up, moved 102 barriers by 4 kJ/mol (6%) on average, 13 of them by over 10, and by at most 26. Converging and vibrating the structures again in a triple-zeta basis on every atom moved 21 smaller cases' barriers by 1.2 kJ/mol (1.4%) on average, and by at most 4. The forces leave out the grid's response. Adding it, on a finer grid, moved 34 structures' free energies by 0.3 kJ/mol on average (0.4% of a typical barrier), and by at most 3.", "separate_reactants": {"about": "The zero of every level is the cluster alone at 1 mol/L, and the etchant together with its waters at 1 mol/L, each in the continuum. That leaves out the coming together of Cl⁻ and H₃O⁺ from a dilute bath, whose free energy is +22 kJ/mol by ωB97M-V at 1 mol/L, from three waters round each.", "cluster": {"centre": "Ge2", "centre's_charge": 2.02, "centre's_neighbours": [{"atoms": "Ge2–O5", "group": "O(Si), which leaves", "length_ang": 1.712, "bond_order": 0.84, "charge": -0.96, "hydrogen_bonds_accepted": 0}, {"atoms": "Ge2–F1", "group": "F", "length_ang": 1.731, "bond_order": 0.68, "charge": -0.54, "hydrogen_bonds_accepted": 0, "angle_from_the_leaving_atom": 114}, {"atoms": "Ge2–F3", "group": "F", "length_ang": 1.728, "bond_order": 0.68, "charge": -0.54, "hydrogen_bonds_accepted": 0, "angle_from_the_leaving_atom": 111}, {"atoms": "Ge2–F4", "group": "F", "length_ang": 1.729, "bond_order": 0.68, "charge": -0.54, "hydrogen_bonds_accepted": 0, "angle_from_the_leaving_atom": 112}], "highest_filled_eV": -11.605, "lowest_empty_eV": 0.129, "imaginary_modes_counted_as_real_per_cm": ["8i"]}, "etchant_with_its_waters": {"molecules": "Cl⁻ + H₃O⁺ + 2 H₂O", "highest_filled_eV": -9.665}}, "mechanism": "associative: the centre takes a new group, and the bond breaks afterwards", "lowest_path_found": [{"point": "held point 1", "what": "No lower saddle was found for this part, in which Ge2–Cl7 forms. In its place this is the structure relaxed with Ge2–Cl7 held apart, from which DFT falls to the bonded side when it's let go.", "force_left_on_that_bond_eV_per_ang": 0.11, "free_energy_at_25_C_kJ_per_mol": {"ωB97M-V": 26.6, "PBE0-D3(BJ)": 28.6, "r²SCAN-D4": 25.3, "LC-ωPBE-D3(BJ)": 27.7, "ωB97M-V in C-PCM": 31.0}, "energy_without_thermal_terms_by_ωB97M-V_kJ_per_mol": -26.0, "centre": "Ge2", "centre's_charge": 1.99, "centre's_neighbours": [{"atoms": "Ge2–O5", "group": "O(Si), which leaves", "length_ang": 1.712, "bond_order": 0.84, "charge": -0.95, "hydrogen_bonds_accepted": 0}, {"atoms": "Ge2–F1", "group": "F", "length_ang": 1.726, "bond_order": 0.68, "charge": -0.54, "hydrogen_bonds_accepted": 0, "angle_from_the_leaving_atom": 113}, {"atoms": "Ge2–F3", "group": "F", "length_ang": 1.733, "bond_order": 0.67, "charge": -0.54, "hydrogen_bonds_accepted": 0, "angle_from_the_leaving_atom": 111}, {"atoms": "Ge2–F4", "group": "F", "length_ang": 1.73, "bond_order": 0.68, "charge": -0.54, "hydrogen_bonds_accepted": 0, "angle_from_the_leaving_atom": 115}, {"atoms": "Ge2–Cl7", "group": "Cl", "length_ang": 3.816, "bond_order": 0.03, "charge": -0.76, "hydrogen_bonds_accepted": 2, "angle_from_the_leaving_atom": 70}]}, {"point": "intermediate 1", "what": "an adduct", "molecules": "GeSiH₃OClF₃⁻ + H₃O⁺ + 2 H₂O", "free_energy_at_25_C_kJ_per_mol": {"ωB97M-V": -27.0, "PBE0-D3(BJ)": -22.7, "r²SCAN-D4": -29.2, "LC-ωPBE-D3(BJ)": -23.3, "ωB97M-V in C-PCM": -17.3}, "energy_without_thermal_terms_by_ωB97M-V_kJ_per_mol": -88.9, "centre": "Ge2", "centre's_charge": 1.7, "centre's_neighbours": [{"atoms": "Ge2–O5", "group": "O(Si), which leaves", "length_ang": 1.798, "bond_order": 0.68, "charge": -0.95, "hydrogen_bonds_accepted": 1}, {"atoms": "Ge2–F1", "group": "F", "length_ang": 1.824, "bond_order": 0.52, "charge": -0.61, "hydrogen_bonds_accepted": 0, "angle_from_the_leaving_atom": 91}, {"atoms": "Ge2–F3", "group": "F", "length_ang": 1.786, "bond_order": 0.59, "charge": -0.56, "hydrogen_bonds_accepted": 1, "angle_from_the_leaving_atom": 117}, {"atoms": "Ge2–F4", "group": "F", "length_ang": 1.833, "bond_order": 0.51, "charge": -0.59, "hydrogen_bonds_accepted": 1, "angle_from_the_leaving_atom": 91}, {"atoms": "Ge2–Cl7", "group": "Cl", "length_ang": 2.18, "bond_order": 0.85, "charge": -0.34, "hydrogen_bonds_accepted": 0, "angle_from_the_leaving_atom": 121}]}, {"point": "saddle 1", "what": "Between the two ends of its descents, Ge2–O10 forms and H15 moves from O9 to O8.", "unstable_mode_per_cm": "51i", "that_mode_mostly_changes": ["Ge2–O10"], "free_energy_at_25_C_kJ_per_mol": {"ωB97M-V": -15.5, "PBE0-D3(BJ)": -8.8, "r²SCAN-D4": -18.5, "LC-ωPBE-D3(BJ)": -13.7, "ωB97M-V in C-PCM": -11.5}, "energy_without_thermal_terms_by_ωB97M-V_kJ_per_mol": -72.0, "centre": "Ge2", "centre's_charge": 1.7, "centre's_neighbours": [{"atoms": "Ge2–O5", "group": "O(Si), which leaves", "length_ang": 1.814, "bond_order": 0.65, "charge": -0.94, "hydrogen_bonds_accepted": 1}, {"atoms": "Ge2–F1", "group": "F", "length_ang": 1.783, "bond_order": 0.6, "charge": -0.58, "hydrogen_bonds_accepted": 0, "angle_from_the_leaving_atom": 136}, {"atoms": "Ge2–F3", "group": "F", "length_ang": 1.813, "bond_order": 0.54, "charge": -0.61, "hydrogen_bonds_accepted": 0, "angle_from_the_leaving_atom": 88}, {"atoms": "Ge2–F4", "group": "F", "length_ang": 1.829, "bond_order": 0.51, "charge": -0.61, "hydrogen_bonds_accepted": 0, "angle_from_the_leaving_atom": 89}, {"atoms": "Ge2–Cl7", "group": "Cl", "length_ang": 2.18, "bond_order": 0.82, "charge": -0.37, "hydrogen_bonds_accepted": 0, "angle_from_the_leaving_atom": 113}, {"atoms": "Ge2–O10", "group": "OH₂", "length_ang": 3.27, "bond_order": 0, "charge": -0.73, "hydrogen_bonds_accepted": 1, "angle_from_the_leaving_atom": 70}], "other_changing_bonds": [{"atoms": "O8–H15", "length_ang": 1.117, "bond_order": 0.51}, {"atoms": "O9–H15", "length_ang": 1.323, "bond_order": 0.32}]}, {"point": "intermediate 2", "what": "an adduct", "molecules": "GeSiH₅O₂ClF₃⁻ + H₃O⁺ + H₂O", "free_energy_at_25_C_kJ_per_mol": {"ωB97M-V": -35.3, "PBE0-D3(BJ)": -22.4, "r²SCAN-D4": -37.4, "LC-ωPBE-D3(BJ)": -29.2, "ωB97M-V in C-PCM": -26.5}, "energy_without_thermal_terms_by_ωB97M-V_kJ_per_mol": -103.7, "centre": "Ge2", "centre's_charge": 1.68, "centre's_neighbours": [{"atoms": "Ge2–O5", "group": "O(Si), which leaves", "length_ang": 1.884, "bond_order": 0.53, "charge": -0.93, "hydrogen_bonds_accepted": 1}, {"atoms": "Ge2–F1", "group": "F", "length_ang": 1.825, "bond_order": 0.51, "charge": -0.61, "hydrogen_bonds_accepted": 0, "angle_from_the_leaving_atom": 89}, {"atoms": "Ge2–F3", "group": "F", "length_ang": 1.82, "bond_order": 0.53, "charge": -0.62, "hydrogen_bonds_accepted": 0, "angle_from_the_leaving_atom": 170}, {"atoms": "Ge2–F4", "group": "F", "length_ang": 1.816, "bond_order": 0.53, "charge": -0.62, "hydrogen_bonds_accepted": 0, "angle_from_the_leaving_atom": 89}, {"atoms": "Ge2–Cl7", "group": "Cl", "length_ang": 2.257, "bond_order": 0.71, "charge": -0.45, "hydrogen_bonds_accepted": 0, "angle_from_the_leaving_atom": 96}, {"atoms": "Ge2–O9", "group": "OH₂", "length_ang": 2.053, "bond_order": 0.36, "charge": -0.67, "hydrogen_bonds_accepted": 0, "angle_from_the_leaving_atom": 86}]}, {"point": "saddle 2", "what": "Between the two ends of its descents, H14 moves from O10 to O5.", "unstable_mode_per_cm": "425i", "that_mode_mostly_changes": ["O10–H14", "O5–H14"], "free_energy_at_25_C_kJ_per_mol": {"ωB97M-V": -42.6, "PBE0-D3(BJ)": -30.9, "r²SCAN-D4": -46.0, "LC-ωPBE-D3(BJ)": -37.7, "ωB97M-V in C-PCM": -38.5}, "energy_without_thermal_terms_by_ωB97M-V_kJ_per_mol": -103.2, "note": "By ωB97M-V, with the thermal terms, it lies under a neighbouring minimum, and so is no barrier from that side.", "centre": "Ge2", "centre's_charge": 1.69, "centre's_neighbours": [{"atoms": "Ge2–O5", "group": "OH(Si), which leaves", "length_ang": 1.92, "bond_order": 0.48, "charge": -0.88, "hydrogen_bonds_accepted": 0}, {"atoms": "Ge2–F1", "group": "F", "length_ang": 1.82, "bond_order": 0.52, "charge": -0.61, "hydrogen_bonds_accepted": 0, "angle_from_the_leaving_atom": 87}, {"atoms": "Ge2–F3", "group": "F", "length_ang": 1.814, "bond_order": 0.54, "charge": -0.61, "hydrogen_bonds_accepted": 0, "angle_from_the_leaving_atom": 171}, {"atoms": "Ge2–F4", "group": "F", "length_ang": 1.81, "bond_order": 0.53, "charge": -0.61, "hydrogen_bonds_accepted": 0, "angle_from_the_leaving_atom": 89}, {"atoms": "Ge2–Cl7", "group": "Cl", "length_ang": 2.25, "bond_order": 0.72, "charge": -0.44, "hydrogen_bonds_accepted": 0, "angle_from_the_leaving_atom": 94}, {"atoms": "Ge2–O9", "group": "OH₂", "length_ang": 2.031, "bond_order": 0.38, "charge": -0.67, "hydrogen_bonds_accepted": 0, "angle_from_the_leaving_atom": 85}], "other_changing_bonds": [{"atoms": "O5–H14", "length_ang": 1.197, "bond_order": 0.42}, {"atoms": "O10–H14", "length_ang": 1.217, "bond_order": 0.41}]}, {"point": "intermediate 3", "what": "an adduct", "molecules": "GeSiH₆O₂ClF₃ + 2 H₂O", "free_energy_at_25_C_kJ_per_mol": {"ωB97M-V": -42.9, "PBE0-D3(BJ)": -29.6, "r²SCAN-D4": -42.7, "LC-ωPBE-D3(BJ)": -37.2, "ωB97M-V in C-PCM": -42.6}, "energy_without_thermal_terms_by_ωB97M-V_kJ_per_mol": -106.7, "centre": "Ge2", "centre's_charge": 1.69, "centre's_neighbours": [{"atoms": "Ge2–O5", "group": "OH(Si), which leaves", "length_ang": 1.976, "bond_order": 0.42, "charge": -0.83, "hydrogen_bonds_accepted": 0}, {"atoms": "Ge2–F1", "group": "F", "length_ang": 1.815, "bond_order": 0.52, "charge": -0.6, "hydrogen_bonds_accepted": 0, "angle_from_the_leaving_atom": 85}, {"atoms": "Ge2–F3", "group": "F", "length_ang": 1.804, "bond_order": 0.55, "charge": -0.61, "hydrogen_bonds_accepted": 0, "angle_from_the_leaving_atom": 174}, {"atoms": "Ge2–F4", "group": "F", "length_ang": 1.801, "bond_order": 0.54, "charge": -0.61, "hydrogen_bonds_accepted": 0, "angle_from_the_leaving_atom": 88}, {"atoms": "Ge2–Cl7", "group": "Cl", "length_ang": 2.243, "bond_order": 0.73, "charge": -0.43, "hydrogen_bonds_accepted": 0, "angle_from_the_leaving_atom": 92}, {"atoms": "Ge2–O9", "group": "OH₂", "length_ang": 2.007, "bond_order": 0.4, "charge": -0.67, "hydrogen_bonds_accepted": 0, "angle_from_the_leaving_atom": 87}]}, {"point": "saddle 3", "what": "Between the two ends of its descents, H14 moves from O9 to O8.", "unstable_mode_per_cm": "509i", "that_mode_mostly_changes": ["O9–H14", "O8–H14"], "free_energy_at_25_C_kJ_per_mol": {"ωB97M-V": -26.7, "PBE0-D3(BJ)": -15.0, "r²SCAN-D4": -30.0, "LC-ωPBE-D3(BJ)": -22.1, "ωB97M-V in C-PCM": -17.2}, "energy_without_thermal_terms_by_ωB97M-V_kJ_per_mol": -85.8, "note": "By ωB97M-V, with the thermal terms, it lies under a neighbouring minimum, and so is no barrier from that side.", "centre": "Ge2", "centre's_charge": 1.68, "centre's_neighbours": [{"atoms": "Ge2–O5", "group": "OH(Si), which leaves", "length_ang": 2.072, "bond_order": 0.34, "charge": -0.79, "hydrogen_bonds_accepted": 0}, {"atoms": "Ge2–F1", "group": "F", "length_ang": 1.812, "bond_order": 0.53, "charge": -0.61, "hydrogen_bonds_accepted": 0, "angle_from_the_leaving_atom": 87}, {"atoms": "Ge2–F3", "group": "F", "length_ang": 1.828, "bond_order": 0.5, "charge": -0.59, "hydrogen_bonds_accepted": 1, "angle_from_the_leaving_atom": 86}, {"atoms": "Ge2–F4", "group": "F", "length_ang": 1.814, "bond_order": 0.53, "charge": -0.59, "hydrogen_bonds_accepted": 0, "angle_from_the_leaving_atom": 81}, {"atoms": "Ge2–Cl7", "group": "Cl", "length_ang": 2.235, "bond_order": 0.75, "charge": -0.42, "hydrogen_bonds_accepted": 0, "angle_from_the_leaving_atom": 176}, {"atoms": "Ge2–O9", "group": "OH", "length_ang": 1.895, "bond_order": 0.53, "charge": -0.74, "hydrogen_bonds_accepted": 1, "angle_from_the_leaving_atom": 87}], "other_changing_bonds": [{"atoms": "O8–H14", "length_ang": 1.204, "bond_order": 0.42}, {"atoms": "O9–H14", "length_ang": 1.212, "bond_order": 0.41}], "other_imaginary_modes_counted_as_real_per_cm": ["13i"]}, {"point": "intermediate 4", "what": "an adduct", "molecules": "GeSiH₅O₂ClF₃⁻ + H₃O⁺ + H₂O", "free_energy_at_25_C_kJ_per_mol": {"ωB97M-V": -18.6, "PBE0-D3(BJ)": -5.7, "r²SCAN-D4": -21.1, "LC-ωPBE-D3(BJ)": -12.5, "ωB97M-V in C-PCM": -7.6}, "energy_without_thermal_terms_by_ωB97M-V_kJ_per_mol": -85.0, "centre": "Ge2", "centre's_charge": 1.68, "centre's_neighbours": [{"atoms": "Ge2–O5", "group": "OH(Si), which leaves", "length_ang": 2.087, "bond_order": 0.32, "charge": -0.8, "hydrogen_bonds_accepted": 0}, {"atoms": "Ge2–F1", "group": "F", "length_ang": 1.838, "bond_order": 0.49, "charge": -0.59, "hydrogen_bonds_accepted": 1, "angle_from_the_leaving_atom": 85}, {"atoms": "Ge2–F3", "group": "F", "length_ang": 1.82, "bond_order": 0.52, "charge": -0.6, "hydrogen_bonds_accepted": 0, "angle_from_the_leaving_atom": 80}, {"atoms": "Ge2–F4", "group": "F", "length_ang": 1.819, "bond_order": 0.53, "charge": -0.62, "hydrogen_bonds_accepted": 0, "angle_from_the_leaving_atom": 86}, {"atoms": "Ge2–Cl7", "group": "Cl", "length_ang": 2.243, "bond_order": 0.73, "charge": -0.44, "hydrogen_bonds_accepted": 0, "angle_from_the_leaving_atom": 175}, {"atoms": "Ge2–O9", "group": "OH", "length_ang": 1.862, "bond_order": 0.59, "charge": -0.8, "hydrogen_bonds_accepted": 1, "angle_from_the_leaving_atom": 87}]}, {"point": "saddle 4", "what": "Between the two ends of its descents, Ge2–O5 breaks.", "unstable_mode_per_cm": "48i", "that_mode_mostly_changes": ["Ge2–O5"], "free_energy_at_25_C_kJ_per_mol": {"ωB97M-V": -4.4, "PBE0-D3(BJ)": 2.4, "r²SCAN-D4": -7.6, "LC-ωPBE-D3(BJ)": -2.1, "ωB97M-V in C-PCM": 0.4}, "energy_without_thermal_terms_by_ωB97M-V_kJ_per_mol": -64.8, "centre": "Ge2", "centre's_charge": 1.7, "centre's_neighbours": [{"atoms": "Ge2–O5", "group": "OH(Si), which leaves", "length_ang": 2.984, "bond_order": 0.05, "charge": -0.86, "hydrogen_bonds_accepted": 1}, {"atoms": "Ge2–F1", "group": "F", "length_ang": 1.81, "bond_order": 0.54, "charge": -0.61, "hydrogen_bonds_accepted": 0, "angle_from_the_leaving_atom": 86}, {"atoms": "Ge2–F3", "group": "F", "length_ang": 1.795, "bond_order": 0.57, "charge": -0.58, "hydrogen_bonds_accepted": 0, "angle_from_the_leaving_atom": 66}, {"atoms": "Ge2–F4", "group": "F", "length_ang": 1.819, "bond_order": 0.53, "charge": -0.61, "hydrogen_bonds_accepted": 0, "angle_from_the_leaving_atom": 78}, {"atoms": "Ge2–Cl7", "group": "Cl", "length_ang": 2.182, "bond_order": 0.82, "charge": -0.37, "hydrogen_bonds_accepted": 0, "angle_from_the_leaving_atom": 170}, {"atoms": "Ge2–O9", "group": "OH", "length_ang": 1.824, "bond_order": 0.66, "charge": -0.8, "hydrogen_bonds_accepted": 1, "angle_from_the_leaving_atom": 79}]}, {"point": "the products' complex", "molecules": "GeH₄O₂ClF₃ + SiH₄O + H₂O", "free_energy_at_25_C_kJ_per_mol": {"ωB97M-V": -36.6, "PBE0-D3(BJ)": -23.4, "r²SCAN-D4": -36.1, "LC-ωPBE-D3(BJ)": -29.6, "ωB97M-V in C-PCM": -33.3}, "energy_without_thermal_terms_by_ωB97M-V_kJ_per_mol": -104.5, "centre": "Ge2", "centre's_charge": 1.7, "centre's_neighbours": [{"atoms": "Ge2–O5", "group": "OH(Si), which leaves", "length_ang": 3.836, "bond_order": 0, "charge": -0.88, "hydrogen_bonds_accepted": 1}, {"atoms": "Ge2–F1", "group": "F", "length_ang": 1.801, "bond_order": 0.55, "charge": -0.61, "hydrogen_bonds_accepted": 0}, {"atoms": "Ge2–F3", "group": "F", "length_ang": 1.803, "bond_order": 0.54, "charge": -0.6, "hydrogen_bonds_accepted": 0}, {"atoms": "Ge2–F4", "group": "F", "length_ang": 1.806, "bond_order": 0.54, "charge": -0.61, "hydrogen_bonds_accepted": 0}, {"atoms": "Ge2–Cl7", "group": "Cl", "length_ang": 2.244, "bond_order": 0.73, "charge": -0.43, "hydrogen_bonds_accepted": 0}, {"atoms": "Ge2–O8", "group": "OH₂", "length_ang": 1.995, "bond_order": 0.41, "charge": -0.67, "hydrogen_bonds_accepted": 0}, {"atoms": "Ge2–O9", "group": "OH₂", "length_ang": 2.009, "bond_order": 0.41, "charge": -0.68, "hydrogen_bonds_accepted": 0}]}], "barrier": {"at_25_C_kJ_per_mol": {"ωB97M-V": 38.5, "PBE0-D3(BJ)": 32.1, "r²SCAN-D4": 35.1, "LC-ωPBE-D3(BJ)": 35.1, "ωB97M-V in C-PCM": 43.1}, "range_over_the_methods_kJ_per_mol": 11.0, "that_range_as_percent_of_ωB97M-V's_barrier": 29, "by_ωB97M-V_it_runs": "from intermediate 3 to saddle 4", "its_parts_by_ωB97M-V_kJ_per_mol": {"energy_in_a_vacuum": 0.3, "the_continuum": 41.6, "zero_point_energy": -3.1, "thermal_enthalpy": -1.3, "minus_T_times_entropy": 1.0}, "the_same_rise_by_the_structures'_B3LYP-D4_kJ_per_mol": 33.6}, "rates": [{"celsius": 25, "barrier_by_ωB97M-V_kJ_per_mol": 38.5, "log10_of_the_rate_per_second_with_1_mol_per_L_of_etchant_with_its_parts_together": {"ωB97M-V": 6.1, "PBE0-D3(BJ)": 7.2, "r²SCAN-D4": 6.6, "LC-ωPBE-D3(BJ)": 6.6, "ωB97M-V in C-PCM": 5.2}}, {"celsius": 80, "barrier_by_ωB97M-V_kJ_per_mol": 39.2, "log10_of_the_rate_per_second_with_1_mol_per_L_of_etchant_with_its_parts_together": {"ωB97M-V": 7.1, "PBE0-D3(BJ)": 7.2, "r²SCAN-D4": 7.6, "LC-ωPBE-D3(BJ)": 7.4, "ωB97M-V in C-PCM": 6.4}}], "no_reactants'_complex": "By ωB97M-V at 25 °C, the lowest that was found lies above both the separate reactants and a saddle or held point that leads on from it, so it's left out, and the path starts from the separate reactants.", "another_path": {"mechanism": "associative: the centre takes a new group, and the bond breaks afterwards", "points": [{"point": "held point 2", "what": "No lower saddle was found for this part, in which Ge2–O8 forms and H15 moves from O9 to O10. In its place this is the structure relaxed with Ge2–O8 held apart, from which DFT falls to the bonded side when it's let go.", "force_left_on_that_bond_eV_per_ang": 0.02, "free_energy_at_25_C_kJ_per_mol": {"ωB97M-V": 36.4, "PBE0-D3(BJ)": 36.5, "r²SCAN-D4": 35.1, "LC-ωPBE-D3(BJ)": 37.1, "ωB97M-V in C-PCM": 41.8}, "energy_without_thermal_terms_by_ωB97M-V_kJ_per_mol": -16.3, "centre": "Ge2", "centre's_charge": 2.0, "centre's_neighbours": [{"atoms": "Ge2–O5", "group": "O(Si), which leaves", "length_ang": 1.716, "bond_order": 0.84, "charge": -0.95, "hydrogen_bonds_accepted": 0}, {"atoms": "Ge2–F1", "group": "F", "length_ang": 1.726, "bond_order": 0.69, "charge": -0.54, "hydrogen_bonds_accepted": 0, "angle_from_the_leaving_atom": 110}, {"atoms": "Ge2–F3", "group": "F", "length_ang": 1.732, "bond_order": 0.68, "charge": -0.54, "hydrogen_bonds_accepted": 0, "angle_from_the_leaving_atom": 113}, {"atoms": "Ge2–F4", "group": "F", "length_ang": 1.728, "bond_order": 0.68, "charge": -0.54, "hydrogen_bonds_accepted": 0, "angle_from_the_leaving_atom": 114}, {"atoms": "Ge2–O8", "group": "OH₂", "length_ang": 3.459, "bond_order": 0, "charge": -0.72, "hydrogen_bonds_accepted": 1, "angle_from_the_leaving_atom": 80}]}, {"point": "intermediate 5", "what": "an adduct", "molecules": "GeSiH₅O₂F₃ + Cl⁻ + H₃O⁺ + H₂O", "free_energy_at_25_C_kJ_per_mol": {"ωB97M-V": 1.7, "PBE0-D3(BJ)": 6.9, "r²SCAN-D4": -1.7, "LC-ωPBE-D3(BJ)": 6.4, "ωB97M-V in C-PCM": 15.3}, "energy_without_thermal_terms_by_ωB97M-V_kJ_per_mol": -71.0, "centre": "Ge2", "centre's_charge": 1.91, "centre's_neighbours": [{"atoms": "Ge2–O5", "group": "O(Si), which leaves", "length_ang": 1.786, "bond_order": 0.7, "charge": -0.94, "hydrogen_bonds_accepted": 1}, {"atoms": "Ge2–F1", "group": "F", "length_ang": 1.8, "bond_order": 0.56, "charge": -0.59, "hydrogen_bonds_accepted": 0, "angle_from_the_leaving_atom": 94}, {"atoms": "Ge2–F3", "group": "F", "length_ang": 1.759, "bond_order": 0.63, "charge": -0.57, "hydrogen_bonds_accepted": 0, "angle_from_the_leaving_atom": 118}, {"atoms": "Ge2–F4", "group": "F", "length_ang": 1.76, "bond_order": 0.63, "charge": -0.57, "hydrogen_bonds_accepted": 0, "angle_from_the_leaving_atom": 119}, {"atoms": "Ge2–O9", "group": "OH₂", "length_ang": 1.953, "bond_order": 0.46, "charge": -0.67, "hydrogen_bonds_accepted": 0, "angle_from_the_leaving_atom": 93}]}, {"point": "held point 3", "what": "No lower saddle was found for this part, in which Ge2–Cl7 forms. In its place this is the structure relaxed with Ge2–Cl7 held apart, from which DFT falls to the bonded side when it's let go.", "force_left_on_that_bond_eV_per_ang": 0.01, "free_energy_at_25_C_kJ_per_mol": {"ωB97M-V": 11.4, "PBE0-D3(BJ)": 19.7, "r²SCAN-D4": 9.6, "LC-ωPBE-D3(BJ)": 15.2, "ωB97M-V in C-PCM": 13.0}, "energy_without_thermal_terms_by_ωB97M-V_kJ_per_mol": -47.0, "centre": "Ge2", "centre's_charge": 1.89, "centre's_neighbours": [{"atoms": "Ge2–O5", "group": "O(Si), which leaves", "length_ang": 1.76, "bond_order": 0.75, "charge": -0.97, "hydrogen_bonds_accepted": 0}, {"atoms": "Ge2–F1", "group": "F", "length_ang": 1.758, "bond_order": 0.62, "charge": -0.58, "hydrogen_bonds_accepted": 0, "angle_from_the_leaving_atom": 114}, {"atoms": "Ge2–F3", "group": "F", "length_ang": 1.801, "bond_order": 0.56, "charge": -0.6, "hydrogen_bonds_accepted": 0, "angle_from_the_leaving_atom": 95}, {"atoms": "Ge2–F4", "group": "F", "length_ang": 1.764, "bond_order": 0.62, "charge": -0.57, "hydrogen_bonds_accepted": 0, "angle_from_the_leaving_atom": 136}, {"atoms": "Ge2–Cl7", "group": "Cl", "length_ang": 3.82, "bond_order": 0.03, "charge": -0.74, "hydrogen_bonds_accepted": 1, "angle_from_the_leaving_atom": 69}, {"atoms": "Ge2–O9", "group": "OH₂", "length_ang": 1.981, "bond_order": 0.43, "charge": -0.67, "hydrogen_bonds_accepted": 0, "angle_from_the_leaving_atom": 86}], "other_imaginary_modes_counted_as_real_per_cm": ["13i"]}, "intermediate 2", "saddle 2", "intermediate 3", "saddle 3", "intermediate 4", "saddle 4", "the products' complex"], "barrier_at_25_C_kJ_per_mol": {"ωB97M-V": 38.5, "PBE0-D3(BJ)": 36.5, "r²SCAN-D4": 37.4, "LC-ωPBE-D3(BJ)": 37.1, "ωB97M-V in C-PCM": 43.1}}, "other_minima": [{"point": "intermediate 6", "what": "an adduct", "molecules": "GeSiH₇O₃F₃ + Cl⁻ + H₃O⁺", "free_energy_at_25_C_kJ_per_mol": {"ωB97M-V": -22.6, "PBE0-D3(BJ)": -10.3, "r²SCAN-D4": -27.8, "LC-ωPBE-D3(BJ)": -16.4, "ωB97M-V in C-PCM": -16.7}, "energy_without_thermal_terms_by_ωB97M-V_kJ_per_mol": -90.0, "centre": "Ge2", "centre's_charge": 1.84, "centre's_neighbours": [{"atoms": "Ge2–O5", "group": "O(Si), which leaves", "length_ang": 1.843, "bond_order": 0.59, "charge": -0.94, "hydrogen_bonds_accepted": 1}, {"atoms": "Ge2–F1", "group": "F", "length_ang": 1.792, "bond_order": 0.57, "charge": -0.6, "hydrogen_bonds_accepted": 0, "angle_from_the_leaving_atom": 97}, {"atoms": "Ge2–F3", "group": "F", "length_ang": 1.803, "bond_order": 0.54, "charge": -0.6, "hydrogen_bonds_accepted": 0, "angle_from_the_leaving_atom": 93}, {"atoms": "Ge2–F4", "group": "F", "length_ang": 1.792, "bond_order": 0.56, "charge": -0.6, "hydrogen_bonds_accepted": 0, "angle_from_the_leaving_atom": 93}, {"atoms": "Ge2–O8", "group": "OH₂", "length_ang": 1.984, "bond_order": 0.42, "charge": -0.67, "hydrogen_bonds_accepted": 0, "angle_from_the_leaving_atom": 94}, {"atoms": "Ge2–O9", "group": "OH₂", "length_ang": 2.04, "bond_order": 0.38, "charge": -0.65, "hydrogen_bonds_accepted": 0, "angle_from_the_leaving_atom": 177}]}], "net_reaction": {"about": "That bond's reaction with the neutral reagent, between separate molecules in the continuum with no explicit water, each at 1 mol/L but for water, which is pure. Against eight measured equilibria, ωB97M-V's net reactions are 28 kJ/mol (109%) too favourable for the four in which HF replaces a borate's OH, and 6 (47%) off on average for the rest.", "smiles": "Cl + [F][Ge]([F])([F])[O][SiH3] >> O[SiH3] + [F][Ge]([F])([F])[Cl]", "free_energy_at_25_C_kJ_per_mol": {"ωB97M-V": -17.3, "PBE0-D3(BJ)": -21.0, "r²SCAN-D4": -19.2, "LC-ωPBE-D3(BJ)": -13.8, "CCSD(T)": -13.7, "ωB97M-V in C-PCM": -13.1}, "energy_without_thermal_terms_by_ωB97M-V_kJ_per_mol": -18.2}, "other_saddles_or_held_points": {"about": "These are the structures' own B3LYP-D4 energies, with no thermal terms, above the separate reactants. None is on the paths above.", "list": [{"between": ["the products' complex", "intermediate 3"], "is_a_saddle": true, "energy_kJ_per_mol": -59.2, "changing_bonds_ang": ["Ge–O 2.65", "O–H 1.13", "O–H 1.30"]}, {"between": ["intermediate 6", "intermediate 5"], "is_a_saddle": true, "energy_kJ_per_mol": -52.7, "changing_bonds_ang": ["Ge–O 3.04"]}]}, "starts_in_the_search": 8328, "series": ["Ge–OSiH₃, with OH or F on the centre, in which what changes is the number of F groups on the centre", "GeF₃–OSiH₃ with each etchant"], "structures_ang": {"the separate cluster": ["F -0.963 -2.183 -0.340", "Ge 0.368 -1.217 -0.880", "F 1.798 -2.154 -0.629", "F 0.198 -1.059 -2.593", "O 0.482 0.303 -0.101", "Si -0.317 1.358 0.927", "H 0.703 2.332 1.366", "H -1.404 2.023 0.177", "H -0.863 0.598 2.072"], "held point 1": ["F 0.670 0.075 -1.777", "Ge 0.159 -1.562 -1.577", "F 1.051 -2.445 -2.771", "F -1.494 -1.659 -2.077", "O 0.484 -2.167 -0.009", "Si -0.244 -2.910 1.306", "Cl -1.897 0.321 1.030", "O -1.263 2.684 -0.848", "O 1.118 0.855 1.393", "O 1.159 2.785 -0.207", "H -0.002 -2.072 2.495", "H 0.432 -4.219 1.457", "H -1.684 -3.105 1.047", "H 0.152 2.803 -0.523", "H -1.387 2.413 -1.772", "H -1.567 1.910 -0.299", "H 1.593 0.087 1.035", "H 0.155 0.610 1.344", "H 1.346 3.612 0.272", "H 1.219 1.984 0.480"], "intermediate 1": ["F 2.289 0.667 -1.698", "Ge 1.730 0.499 0.030", "F 1.972 -1.265 -0.118", "F 1.200 0.200 1.759", "O 0.101 1.131 -0.393", "Si -0.306 2.142 -1.668", "Cl 3.318 1.822 0.723", "O -1.092 -0.868 2.764", "O -0.405 -2.692 -0.666", "O -1.703 -0.723 0.302", "H -1.649 2.666 -1.334", "H 0.671 3.249 -1.764", "H -0.364 1.389 -2.940", "H -1.113 0.043 0.040", "H -0.215 -0.454 2.612", "H -1.570 -0.261 3.351", "H -0.548 -2.836 -1.615", "H 0.508 -2.352 -0.589", "H -1.247 -1.552 -0.119", "H -1.575 -0.808 1.325"], "saddle 1": ["F -2.065 2.093 -0.417", "Ge -1.617 0.498 -1.077", "F -0.220 1.311 -1.899", "F -2.874 -0.222 0.040", "O -0.495 -0.849 -0.612", "Si -0.834 -2.182 0.341", "Cl -2.728 0.085 -2.907", "O 2.027 -0.391 -1.102", "O 2.341 1.346 0.580", "O -0.067 1.230 1.708", "H -1.946 -2.974 -0.229", "H -1.131 -1.795 1.737", "H 0.415 -2.981 0.308", "H 2.534 -1.186 -0.857", "H 2.223 0.410 -0.348", "H -0.103 0.581 2.428", "H 1.454 1.376 1.044", "H 2.461 2.216 0.163", "H -0.419 2.048 2.093", "H 1.043 -0.613 -0.995"], "intermediate 2": ["F 0.349 -2.726 -0.326", "Ge -0.445 -1.253 -1.055", "F -1.963 -2.221 -1.322", "F -1.304 0.267 -1.553", "O 1.017 -0.214 -0.478", "Si 2.471 -0.794 0.093", "Cl 0.372 -1.649 -3.122", "O -1.640 1.685 1.379", "O -1.212 -0.934 0.822", "O 0.490 2.156 -0.011", "H 3.335 0.402 0.246", "H 2.319 -1.450 1.412", "H 3.089 -1.730 -0.871", "H 0.732 1.142 -0.270", "H -2.479 2.043 1.041", "H -1.607 1.933 2.319", "H -2.041 -1.425 0.952", "H -1.412 0.018 1.039", "H -0.368 2.097 0.533", "H 0.297 2.653 -0.826"], "saddle 2": ["F 0.365 -2.678 -0.319", "Ge -0.482 -1.243 -1.050", "F -1.980 -2.233 -1.311", "F -1.330 0.278 -1.545", "O 1.008 -0.179 -0.471", "Si 2.476 -0.771 0.100", "Cl 0.356 -1.617 -3.104", "O -1.669 1.656 1.379", "O -1.215 -0.914 0.816", "O 0.547 2.145 -0.020", "H 3.331 0.429 0.245", "H 2.309 -1.424 1.416", "H 3.063 -1.703 -0.883", "H 0.778 0.982 -0.294", "H -2.511 2.002 1.038", "H -1.658 1.882 2.324", "H -2.029 -1.422 0.977", "H -1.425 0.041 1.035", "H -0.306 2.121 0.498", "H 0.372 2.649 -0.833"], "intermediate 3": ["F 0.278 -2.646 -0.295", "Ge -0.584 -1.256 -1.083", "F -2.046 -2.255 -1.425", "F -1.403 0.281 -1.541", "O 0.966 -0.177 -0.501", "Si 2.464 -0.765 0.037", "Cl 0.328 -1.600 -3.103", "O -1.768 1.606 1.387", "O -1.359 -0.921 0.738", "O 0.517 2.217 0.010", "H 3.323 0.436 0.124", "H 2.316 -1.388 1.368", "H 2.982 -1.721 -0.957", "H 0.765 0.854 -0.337", "H -2.614 1.942 1.047", "H -1.782 1.789 2.341", "H -1.511 0.040 1.003", "H -0.873 -1.352 1.461", "H -0.337 2.168 0.506", "H 0.337 2.749 -0.781"], "saddle 3": ["F 2.390 1.365 -0.988", "Ge 1.598 -0.222 -0.615", "F 0.585 -1.679 -0.177", "F 1.240 -0.502 -2.371", "O -0.205 0.789 -0.749", "Si -1.244 0.854 -2.103", "Cl 3.516 -1.370 -0.597", "O -0.430 0.220 2.533", "O 1.599 0.239 1.223", "O -1.780 -1.530 1.155", "H -1.617 -0.522 -2.475", "H -0.564 1.568 -3.199", "H -2.417 1.614 -1.621", "H 0.593 0.227 1.898", "H -0.260 -0.122 3.427", "H -1.045 -0.443 2.072", "H -0.478 1.262 0.057", "H 2.073 1.074 1.376", "H -2.510 -1.162 0.632", "H -1.043 -1.659 0.522"], "intermediate 4": ["F 0.489 1.254 1.110", "Ge 1.170 -0.451 1.209", "F 0.066 -0.766 2.620", "F 1.641 -2.208 1.172", "O -0.556 -1.023 0.184", "Si -2.105 -1.288 0.842", "Cl 2.921 0.176 2.465", "O 0.647 0.818 -2.329", "O 1.942 -0.181 -0.464", "O -1.124 1.949 -0.928", "H -2.067 -2.482 1.707", "H -2.519 -0.081 1.579", "H -2.972 -1.518 -0.334", "H 1.238 0.382 -1.550", "H 1.199 1.455 -2.815", "H -1.199 2.911 -1.029", "H 2.431 -0.973 -0.743", "H -0.656 1.804 -0.075", "H -0.109 1.348 -1.844", "H -0.438 -1.128 -0.776"], "saddle 4": ["F -0.871 2.234 -0.084", "Ge 0.888 1.862 -0.298", "F 0.570 1.764 -2.062", "F 2.481 1.046 -0.623", "O 0.014 -0.834 -1.231", "Si 1.098 -2.088 -0.991", "Cl 1.661 3.874 0.043", "O -2.369 -0.891 0.091", "O 0.793 0.964 1.286", "O -1.311 -0.079 2.196", "H 1.376 -2.104 0.460", "H 0.481 -3.373 -1.401", "H 2.331 -1.856 -1.776", "H -0.035 -0.422 -2.109", "H -3.007 -0.259 -0.276", "H -1.579 -0.856 -0.505", "H 1.600 0.453 1.461", "H -1.849 0.602 2.637", "H -1.833 -0.409 1.330", "H -0.438 0.373 1.851"], "the products' complex": ["F -0.701 -1.162 -3.250", "Ge -0.675 -1.358 -1.460", "F 0.796 -0.328 -1.292", "F -2.297 -2.150 -1.448", "O 0.664 0.443 1.651", "Si 2.329 0.348 1.554", "Cl 0.457 -3.296 -1.480", "O -1.681 0.357 -1.305", "O -0.793 -1.385 0.545", "O -0.644 2.280 0.178", "H 2.917 0.741 2.857", "H 2.676 -1.060 1.263", "H 2.829 1.251 0.492", "H -0.083 2.891 -0.329", "H -2.607 0.241 -1.028", "H -1.286 1.096 -0.742", "H -0.195 -0.710 1.016", "H -0.626 -2.255 0.950", "H -1.304 2.840 0.621", "H 0.223 1.214 1.206"], "held point 2": ["F -2.540 0.272 1.798", "Ge -0.922 0.721 2.194", "F -0.830 0.722 3.924", "F -0.712 2.367 1.713", "O 0.193 -0.365 1.471", "Si 1.799 -0.853 1.561", "Cl 1.147 2.101 -2.017", "O -1.666 1.232 -1.145", "O -1.129 -1.216 -1.104", "O 1.184 -0.973 -2.039", "H 2.630 0.104 0.803", "H 2.207 -0.888 2.983", "H 1.839 -2.200 0.959", "H -0.798 1.612 -1.453", "H -0.158 -1.195 -1.514", "H -2.321 1.490 -1.813", "H -1.026 -1.459 -0.164", "H -1.434 -0.206 -1.116", "H 1.274 -1.286 -2.953", "H 1.262 0.020 -2.086"], "intermediate 5": ["F -2.460 -2.103 -0.250", "Ge -1.073 -1.298 0.567", "F -2.031 -1.047 2.021", "F -0.067 -2.723 0.335", "O -0.987 0.022 -0.633", "Si -2.063 0.335 -1.895", "Cl 0.449 2.313 2.407", "O 1.077 1.627 -0.410", "O 0.431 -0.609 1.605", "O 2.674 -0.358 0.165", "H -1.563 1.594 -2.490", "H -3.429 0.516 -1.362", "H -2.021 -0.758 -2.888", "H 0.914 2.011 0.525", "H 1.836 0.965 -0.300", "H 0.269 1.039 -0.574", "H 0.353 0.336 1.952", "H 1.311 -0.651 1.128", "H 3.515 -0.202 0.627", "H 2.866 -1.011 -0.529"], "held point 3": ["F 0.044 -0.528 -3.450", "Ge -0.589 0.197 -1.978", "F -2.301 -0.242 -2.325", "F -0.938 1.896 -2.299", "O -0.460 -0.830 -0.555", "Si -1.510 -1.912 0.147", "Cl -1.800 2.048 1.136", "O 0.158 0.442 2.403", "O 1.237 0.828 -1.537", "O 2.198 0.182 0.825", "H -0.782 -2.481 1.303", "H -1.849 -2.993 -0.809", "H -2.749 -1.249 0.607", "H -0.572 1.072 1.922", "H 0.980 0.349 1.806", "H 0.437 0.870 3.233", "H 1.602 0.590 -0.627", "H 1.410 1.772 -1.701", "H 2.520 -0.736 0.814", "H 2.964 0.725 1.083"], "intermediate 6": ["F 1.235 2.267 0.619", "Ge 0.622 0.887 -0.347", "F 2.256 0.143 -0.508", "F -1.030 1.568 -0.482", "O 0.171 -0.197 1.073", "Si 1.209 -1.100 2.021", "Cl -2.702 -1.606 -1.557", "O 0.046 -0.420 -1.724", "O 1.135 2.002 -1.977", "O -2.277 -0.748 1.213", "H 1.749 -2.252 1.263", "H 0.389 -1.590 3.152", "H 2.317 -0.257 2.521", "H -1.264 -0.472 1.196", "H -0.892 -0.804 -1.661", "H 0.660 -1.167 -1.838", "H 0.645 1.789 -2.793", "H 1.052 2.964 -1.844", "H -2.510 -1.048 0.255", "H -2.810 0.044 1.417"]}, "run_times": ["search by a learned potential (OrbMol-v2) plus a model of solvation, 2 runs (11 to 20 atoms): 124 to 1,515 s each on 16 vCPUs (AMD EPYC).", "convergence of saddles, with the descents to their ends, by B3LYP-D4 in C-PCM water, in PySCF, 9 runs (20 atoms): 304 to 790 s each on 8 vCPUs (AMD EPYC, Intel Xeon).", "relaxation of the lowest candidates by B3LYP-D4 in C-PCM water, in PySCF, 8 runs (20 atoms): 227 to 507 s each on 8 vCPUs (AMD EPYC, Intel Xeon).", "vibrations by B3LYP-D4 in C-PCM water, in PySCF, 15 runs (20 atoms): 413 to 639 s each on 16 vCPUs (AMD EPYC, Intel Xeon).", "def2-TZVPD single points in PySCF, in four functionals in SMD water, and in ωB97M-V also in C-PCM and a vacuum, 21 runs (2 to 20 atoms): 9 to 844 s each on 4 vCPUs (AMD EPYC, Intel Xeon).", "search by a learned potential (OrbMol-v2) plus a model of solvation, 4 runs (2 to 9 atoms): 9 to 127 s each on 4 vCPUs (AMD EPYC).", "relaxation of the lowest candidates by B3LYP-D4 in C-PCM water, in PySCF, 5 runs (2 to 11 atoms): 16 to 457 s each on 4 vCPUs (AMD EPYC).", "vibrations by B3LYP-D4 in C-PCM water, in PySCF, 5 runs (2 to 11 atoms): 7 to 179 s each on 4 vCPUs (AMD EPYC)."]}